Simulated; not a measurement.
{"formula": "RbIF2", "space_group": "R-3m", "property": "electric field gradients and quadrupole couplings", "method": {"name": "r²SCAN", "program": "dft", "known_error": "In our tests on 74 crystals, 83 quadrupole couplings of various elements lay typically 10% from the measured ones, and within 25% four times in five, though small ones can be far off."}, "notes": ["The gradients are for atoms at rest. Vzz is the tensor's principal value of largest size. A coupling is the size of eQVzz/h, for the isotope's tabulated quadrupole moment Q (Stone, IAEA, INDC(NDS)-0833, 2021).", "Spin–orbit coupling is left out, which can move the gradients at and beside I. In our tests it moved some heavy elements' by next to nothing, and Bi's in Bi₂Se₃ by over half.", "The remaining notes are on the crystal's structure and ground state.", "The gap of a halide in r²SCAN is typically 25 to 35% too narrow, by our tests.", "With spin–orbit coupling a gap in r²SCAN is usually too narrow, so it needn't be nearer the real one than the gap without."], "values": {"sites": {"Rb": {"Vzz_1e21_V_per_m2": 6.81, "asymmetry": 0.0, "isotope": "87Rb", "quadrupole_coupling_size_MHz": 22.0, "highest_NQR_line_MHz": 11.0}, "I": {"Vzz_1e21_V_per_m2": 208, "asymmetry": 0.0, "Vzz_axis": "along c (towards a neighbouring F)", "isotope": "127I", "quadrupole_coupling_size_MHz": 3464, "highest_NQR_line_MHz": 1039}, "F": {"Vzz_1e21_V_per_m2": 15.9, "asymmetry": 0.0}}}, "structure": {"cell": {"a": 4.668, "c": 18.312}, "sites": [["Rb", "3a", 0, 0, 0], ["I", "3b", 0, 0, 0.5], ["F", "6c", 0, 0, 0.3849]], "relaxed_in": "r²SCAN", "starting_structure": "a calculated one from the Open Quantum Materials Database"}, "ground_state": {"method": "r²SCAN", "program": "dft", "energy_above_hull_meV_per_atom": 25, "magnetic_order": "none"}, "notes_on_the_results": {"notes": ["By Löwdin's projections, I's p orbital along the axis of Vzz holds 0.59 electrons, and the two across it 1.98 each on average. These counts move charge from anions to cations, so they compare only between sites with like neighbours, and to about 0.03 electron. In our tests such counts followed large changes of a gradient, but not always those of about 10%."]}, "run_times": {"this_property": ["r²SCAN single point with electric field gradients (4 atoms, 320 k-points): 6 s on 4 vCPUs (Intel Xeon).", "r²SCAN single point (4 atoms, 320 k-points): 6 s on 4 vCPUs (Intel Xeon).", "Together these used 48 vCPU-seconds."]}}